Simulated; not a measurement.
{"formula": "C20H28S4", "space_group": "P-1", "property": "band gap under pressure", "method": {"name": "r²SCAN+rVV10, from cells of slightly less and more volume with the shape and atoms relaxed, at 0 K", "program": "dft", "known_error": "In our tests of r²SCAN on nine mostly stiff crystals without moments, the gap's dE/d ln V was on average 1.0 eV from the measured one and its dE/dP 7 meV per GPa, though a soft crystal's error per GPa can be many times that."}, "notes": ["Its molecules, chains or layers are only weakly bound to one another, so the modulus, and any slope per GPa, is rough."], "caution": "The crystal's structure or ground state is in some doubt; see the notes after the results.", "structure": {"cell": {"a": 5.84, "b": 6.498, "c": 13.166, "alpha": 87.13, "beta": 82.58, "gamma": 74.81}, "sites": [["C", "2i", -0.0008, 0.4618, 0.1708], ["C", "2i", 0.0909, 0.9782, 0.5292], ["C", "2i", 0.1113, 0.0882, 0.1103], ["C", "2i", 0.2017, 0.2562, 0.1591], ["C", "2i", 0.2668, 0.1748, 0.2663], ["C", "2i", 0.3397, 0.3379, 0.33], ["C", "2i", 0.3849, -0.0028, 0.655], ["C", "2i", 0.4145, 0.3009, 0.0896], ["C", "2i", 0.4522, 0.796, 0.6223], ["C", "2i", 0.4663, 0.9616, 0.2682], ["H", "2i", -0.0435, 0.0562, 0.1583], ["H", "2i", 0.0572, 0.5916, 0.2004], ["H", "2i", 0.0632, 0.4858, 0.9034], ["H", "2i", 0.0571, 0.144, 0.0351], ["H", "2i", 0.1524, 0.5639, 0.7766], ["H", "2i", 0.1046, 0.1443, 0.308], ["H", "2i", 0.1927, 0.4135, 0.3873], ["H", "2i", 0.2488, 0.9376, 0.0997], ["H", "2i", 0.3608, 0.3612, 0.0149], ["H", "2i", 0.3891, 0.4671, 0.2828], ["H", "2i", 0.4272, 0.0773, 0.8066], ["H", "2i", 0.3896, 0.827, 0.291], ["H", "2i", 0.4841, 0.421, 0.1216], ["H", "2i", 0.4387, 0.8426, 0.9237], ["S", "2i", 0.1407, 0.1709, 0.6072], ["S", "2i", 0.289, 0.7225, 0.5353]], "relaxed_in": "r²SCAN+rVV10", "starting_structure": "a measured one from the Crystallography Open Database"}, "values": {"gap_slope_with_pressure_meV_per_GPa": -170, "gap_slope_with_log_volume_eV": 1.83, "least_direct_gap_slope_with_log_volume_eV": 1.83, "hydrostatic_bulk_modulus_GPa": 10.7}, "ground_state": {"method": "r²SCAN+rVV10", "program": "dft", "energy_above_hull_meV_per_atom": 110, "band_gap_eV": 1.43, "magnetic_order": "none"}, "notes_on_the_results": {"notes": ["With 2% less and more volume (steps of 0.02 in ln V), and the shape and atoms relaxed, the pressure changes by +0.24 and −0.19 GPa, which is a bulk modulus of 10.7 GPa. Each 1% of volume changes a by 0.33%, b by 0.39% and c by 0.29%, and the angles too.", "The r²SCAN+rVV10 gap changes by −37 meV when squeezed and by +36 meV when stretched, so dE/d ln V is 1.83 eV and dE/dP is −170.4 meV per GPa.", "The gap stays direct, so the least direct gap has nearly the same slope.", "The remaining notes are on the crystal's structure and ground state.", "Its volume ends 6% smaller than in the measured structure from which it began. The calculation leaves out thermal and zero-point expansion.", "In our tests on crystals of molecules, so narrow a gap in r²SCAN+rVV10 was typically 25 to 40% narrower than HSE06's, which may itself be too narrow."]}, "run_times": {"this_property": ["r²SCAN+rVV10 relaxation in a fixed cell, 11 runs (52 atoms, 100 k-points): from 22 s (3 steps) to 4.0 min (9 steps) on 16 vCPUs, summing to 12 min.", "r²SCAN+rVV10 single point with band energies, 3 runs (52 atoms, 24 k-points): from 9 s (bands at 50 k-points) to 16 s (bands at 60 k-points) on 16 vCPUs, summing to 35 s.", "Together these used 3.3 vCPU-hours."]}}